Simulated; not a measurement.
{"formula": "BiF3", "space_group": "Pnma", "property": "elastic stiffness", "method": {"name": "r²SCAN, from the stresses under strains of about 1% with the atoms relaxed, at 0 K", "program": "dft", "known_error": "In our tests of r²SCAN on semiconductors and insulators without moments, the bulk modulus was typically 6% from the measured one (167 crystals), and the shear modulus 4%, mostly too high (57)."}, "notes": ["The constants are the independent ones, in Voigt's notation, with x along a and y in the plane of a and b.", "The first three moduli are a polycrystal's, as Hill's means of Reuss's and Voigt's bounds, and they give the sound speeds and the Debye temperature. The hydrostatic bulk modulus is a single crystal's, in the limit of zero pressure. The minimum conductivity is Cahill's estimate of what vibrations alone would carry in the same solid fully disordered, at high temperature, and isn't the crystal's.", "An elastically stable crystal can still have unstable vibrations.", "The values leave out spin–orbit coupling.", "The remaining notes are on the crystal's structure and ground state.", "A crystal with this formula and space group has been made, but this one began from another, predicted structure, and needn't have the same arrangement of atoms.", "Without spin–orbit coupling, the gap in r²SCAN of a compound of Pb, Bi or Po can be far wider than the real one, as it is in PbTe and Bi₂Te₃.", "With spin–orbit coupling a gap in r²SCAN is usually too narrow, so it needn't be nearer the real one than the gap without."], "caution": "Some of these results are doubtful; see the notes after them.", "values": {"bulk_modulus_GPa": 61.6, "shear_modulus_GPa": 33.5, "young_modulus_GPa": 85.0, "poisson_ratio": 0.27, "elastically_stable": true, "elastic_constants_GPa": {"C11": 137, "C12": 79.3, "C13": 48.0, "C22": 195, "C23": 54.6, "C33": 42.5, "C44": 36.8, "C55": 65.9, "C66": 36.7}, "density_g_per_cm3": 7.94, "hydrostatic_bulk_modulus_GPa": 41.2, "bulk_modulus_bounds_GPa": [41.2, 82.1], "shear_modulus_bounds_GPa": [26.2, 40.7], "universal_anisotropy_index": 3.8, "bulk_over_shear_modulus": 1.84, "young_moduli_along_x_y_z_GPa": [80.6, 121, 20.9], "linear_compressibilities_along_x_y_z_per_TPa": [-1.11, -2.13, 27.5], "longitudinal_sound_speed_km_per_s": 3.66, "transverse_sound_speed_km_per_s": 2.05, "mean_sound_speed_km_per_s": 2.28, "debye_temperature_K": 283, "minimum_lattice_thermal_conductivity_W_per_m_K": 0.75}, "measured": ["Measured on BiF3 (cubic D03 type, Fm-3m): density 8.73 g/cm³.", "Measured on BiF3 (phase not stated): density 7.9 g/cm³.", "Measured on BiF3 (phase not stated): density 8.25 g/cm³ (293 K)."], "structure": {"cell": {"a": 6.552, "b": 7.051, "c": 4.814}, "sites": [["Bi", "4c", 0.1369, 0.25, 0.0356], ["F", "4c", 0.4634, 0.25, 0.8759], ["F", "8d", 0.164, 0.5594, 0.8593]], "relaxed_in": "r²SCAN", "starting_structure": "a guess, made by putting other elements into a known structure and scaling its cell"}, "ground_state": {"method": "r²SCAN", "program": "dft", "energy_above_hull_meV_per_atom": 0, "magnetic_order": "none"}, "notes_on_the_results": {"notes": ["The crystal is so anisotropic that its polycrystal's moduli are only a rough guide.", "The remaining notes are on the crystal's structure and ground state.", "The crystal's relaxation began in space group Pna2_1 with 16 atoms in the primitive cell, and ended within 0.03 Å of the higher symmetry of space group Pnma."]}, "run_times": {"this_property": ["r²SCAN relaxation in a fixed cell for the elastic constants, 7 runs (16 atoms, 72 k-points): from 6 s (1 step) to 21 s (7 steps) on 16 vCPUs (AMD EPYC), summing to 1.8 min."]}}